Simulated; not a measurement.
{"material": "amorphous Y₉₁Al₉ oxide", "family": "amorphous high-κ oxides", "design": {"base": "Y", "second": "Al", "second_percent": 9, "third": null, "third_percent": 0, "fourth": null, "fourth_percent": 0, "nitrogen": 0}, "nominal_atomic_percent": {"Al": 3.6, "O": 60.0, "Y": 36.4}, "method": "One cell of this glass, which learned potentials quenched from the melt and DFT then relaxed. One cell's values scatter about the glass's. Springs kept the hot anions from pairing. So fast a quench leaves more disorder than a real glass has, and the composition may really crystallise or unmix. VASP then calculated the cells in r²SCAN+rVV10 at one k-point, without spin. A cell counts as relaxed if no force is over 0.15 eV/Å. A learned potential proposes how the ions follow a strain or a field, and directions in which it slides are pinned. That can leave one cell's modulus a fifth too high. The moduli are Voigt's averages, an upper bound. Neighbours are counted within 1.32 times the cation's usual distance to its three nearest anions, and their means are over the cations. The mean bond length averages each kind of bond's median. The formation energy is from the elements' crystals and molecules, whose runs had their own cutoff and k-meshes, with no correction. The electrons' responses are plain r²SCAN's. The spectrum is of independent electrons on a finer mesh, with the empty bands raised by HSE06's shift. Tauc's line is fitted where α is 30,000 to 200,000 per cm, and no gap is given where it ends well below the cells' lowest transitions. The index is at 633 nm, from ε∞ in a finite field, with that spectrum's dispersion.", "check_against_measurements": {"summary": "Against measurements on dense films and bulk glasses of oxides and oxynitrides, this method's mean error, and its root-mean-square error in a change, were: density 1% low and 5% (45 cases); Young's modulus 18% low and 21% (29 cases); index 1% high and 3% (34 cases); dielectric constant κ 3% low and 37% (76 cases); Tauc gap 13% low and 23% (31 cases, and 1 with no value). Over amorphous materials of all sorts, they were 1% high and 2% for 50 bond lengths, and 1% high and 13% for 53 coordination numbers. No formation energy or thermal conductivity was compared.", "properties": {"density": {"bar": "met", "least_change_taken_as_resolved": "12%"}, "Young's modulus": {"bar": "missed, with an error in a change of 21% (23% among films), against a bar of 11% and 64% for predicting no change", "least_change_taken_as_resolved": "26%"}, "refractive index": {"bar": "missed, with an error in a change of 4.1% among films, against a bar of 3.5% and 19% for predicting no change", "least_change_taken_as_resolved": "7%"}, "dielectric constant κ": {"bar": "missed, with an error in a change of 37% (45% among films), against a bar of 15% and 90% for predicting no change", "least_change_taken_as_resolved": "57%"}, "Tauc gap": {"bar": "missed, with an error in a change of 23%, against a bar of 9% and 39% for predicting no change", "least_change_taken_as_resolved": "26%"}, "mean bond length": {"bar": "missed, with an error in a change of 2.7% among films, against a bar of 2% and 22% for predicting no change", "least_change_taken_as_resolved": "4%"}, "mean coordination number": {"bar": "missed, with an error in a change of 13% (15% among films), against a bar of 10% and 69% for predicting no change", "least_change_taken_as_resolved": "17%"}}}, "atoms_in_the_cell": {"Al": 4, "O": 60, "Y": 36}, "density_g_per_cm3": 4.953, "youngs_modulus_gpa": 127.072, "mean_coordination": 5.95, "mean_bond_length_angstrom": 2.245, "formation_energy_ev_per_atom": -3.781, "bulk_modulus_gpa": 114.99, "shear_modulus_gpa": 48.286, "failures": [], "structure_from_the_learned_potential": {"cubic_cell_side_angstrom": 11.269, "positions_angstrom": {"Al": [[10.954, 2.775, 1.277], [4.644, 5.693, 0.729], [1.447, 2.064, 8.255], [7.75, 8.492, 8.443]], "O": [[2.381, 3.48, 8.777], [8.241, 8.112, 3.87], [8.984, 9.217, 9.496], [11.203, 9.555, 4.239], [2.208, 1.321, 6.861], [6.436, 2.948, 1.908], [5.532, 5.824, 2.263], [7.242, 0.202, 1.554], [2.896, 9.187, 4.414], [8.402, 2.669, 4.958], [10.996, 3.815, 5.7], [6.407, 10.856, 10.159], [2.59, 0.76, 4.277], [5.16, 7.298, 4.876], [1.474, 0.686, 9.445], [5.012, 9.324, 2.276], [5.505, 2.225, 7.309], [8.596, 6.996, 8.114], [1.908, 7.666, 2.127], [5.832, 4.377, 4.744], [3.988, 1.678, 1.642], [3.331, 7.048, 7.104], [8.398, 5.365, 5.419], [3.736, 8.982, 9.662], [7.55, 9.572, 7.08], [8.384, 5.452, 2.544], [1.245, 3.404, 0.431], [9.291, 2.631, 2.232], [11.098, 7.534, 6.239], [2.74, 10.459, 0.74], [5.162, 5.14, 10.422], [6.971, 3.014, 10.298], [4.154, 7.352, 0.459], [4.736, 10.806, 7.052], [11.157, 6.003, 8.654], [0.118, 6.43, 0.319], [10.024, 9.462, 1.372], [8.512, 4.296, 8.06], [4.167, 1.42, 10.015], [6.33, 7.826, 9.308], [10.867, 6.329, 3.276], [8.185, 1.571, 7.548], [8.431, 6.071, 10.995], [10.545, 10.769, 6.818], [2.614, 6.02, 4.173], [0.318, 1.11, 1.387], [3.454, 3.336, 4.869], [9.523, 0.598, 10.186], [2.291, 6.532, 9.77], [8.639, 10.955, 4.085], [7.398, 8.65, 1.07], [0.505, 8.832, 9.655], [5.558, 0.53, 4.044], [2.189, 9.612, 7.223], [11.228, 1.088, 4.585], [0.377, 3.628, 2.837], [10.01, 3.54, 11.145], [5.426, 5.087, 7.727], [3.35, 4.779, 1.451], [10.984, 2.273, 8.163]], "Y": [[9.109, 2.553, 9.387], [4.083, 5.377, 5.738], [10.041, 7.28, 10.025], [9.964, 5.604, 6.883], [10.563, 11.087, 2.812], [1.288, 5.449, 1.965], [9.729, 4.266, 3.865], [9.936, 1.696, 6.23], [1.361, 2.746, 4.567], [5.854, 1.462, 0.268], [7.122, 3.628, 6.455], [2.026, 8.384, 0.053], [8.079, 4.114, 0.885], [7.019, 9.738, 2.991], [4.622, 3.327, 9.009], [4.287, 6.843, 9.107], [1.0, 7.62, 4.283], [1.335, 7.669, 7.945], [6.657, 0.185, 7.994], [3.297, 10.863, 8.771], [3.685, 10.997, 2.746], [9.362, 9.288, 5.552], [5.491, 9.037, 11.248], [7.218, 5.594, 9.258], [1.29, 10.778, 5.565], [3.941, 7.476, 2.92], [2.227, 1.373, 0.249], [10.848, 10.745, 8.976], [4.599, 3.628, 2.871], [4.141, 8.86, 6.12], [4.243, 1.371, 5.687], [1.002, 4.774, 10.051], [6.955, 6.199, 4.043], [8.49, 10.378, 0.054], [7.515, 1.588, 3.32], [9.357, 7.377, 1.959]]}}, "structure_relaxed_by_dft": {"cubic_cell_side_angstrom": 11.269, "positions_angstrom": {"Al": [[10.959, 2.761, 1.279], [4.645, 5.697, 0.738], [1.446, 2.067, 8.258], [7.748, 8.502, 8.439]], "O": [[2.394, 3.469, 8.79], [8.246, 8.101, 3.866], [8.987, 9.233, 9.484], [11.2, 9.564, 4.231], [2.172, 1.343, 6.836], [6.438, 2.944, 1.909], [5.526, 5.827, 2.272], [7.239, 0.196, 1.558], [2.902, 9.184, 4.418], [8.409, 2.67, 4.962], [10.997, 3.825, 5.704], [6.406, 10.849, 10.164], [2.587, 0.76, 4.271], [5.157, 7.298, 4.885], [1.475, 0.69, 9.439], [5.018, 9.328, 2.283], [5.5, 2.23, 7.311], [8.607, 7.01, 8.116], [1.901, 7.679, 2.132], [5.829, 4.371, 4.743], [3.989, 1.683, 1.644], [3.33, 7.038, 7.102], [8.395, 5.362, 5.424], [3.738, 8.951, 9.637], [7.539, 9.58, 7.075], [8.378, 5.433, 2.548], [1.242, 3.396, 0.426], [9.298, 2.602, 2.231], [11.092, 7.551, 6.235], [2.807, 10.451, 0.688], [5.185, 5.15, 10.436], [6.973, 3.001, 10.299], [4.145, 7.35, 0.462], [4.722, 10.814, 7.06], [11.159, 6.009, 8.652], [0.144, 6.444, 0.306], [10.0, 9.458, 1.374], [8.519, 4.305, 8.067], [4.181, 1.418, 10.009], [6.338, 7.829, 9.312], [10.861, 6.319, 3.265], [8.18, 1.58, 7.551], [8.454, 6.079, 11.013], [10.542, 10.77, 6.817], [2.611, 6.014, 4.162], [0.337, 1.096, 1.387], [3.453, 3.339, 4.87], [9.516, 0.605, 10.197], [2.292, 6.521, 9.763], [8.632, 10.95, 4.082], [7.386, 8.64, 1.062], [0.506, 8.838, 9.651], [5.546, 0.559, 4.05], [2.192, 9.614, 7.223], [11.221, 1.093, 4.58], [0.373, 3.621, 2.829], [10.011, 3.542, 11.158], [5.447, 5.088, 7.73], [3.35, 4.774, 1.446], [10.984, 2.292, 8.176]], "Y": [[9.105, 2.56, 9.392], [4.081, 5.38, 5.735], [10.052, 7.292, 10.017], [9.967, 5.607, 6.88], [10.546, 11.1, 2.809], [1.29, 5.445, 1.963], [9.73, 4.263, 3.866], [9.941, 1.698, 6.239], [1.363, 2.747, 4.576], [5.852, 1.456, 0.278], [7.124, 3.633, 6.461], [2.019, 8.355, 0.042], [8.076, 4.101, 0.889], [7.028, 9.724, 2.987], [4.642, 3.33, 9.023], [4.295, 6.831, 9.109], [0.988, 7.624, 4.268], [1.344, 7.668, 7.945], [6.647, 0.194, 7.998], [3.292, 10.849, 8.794], [3.685, 11.003, 2.741], [9.363, 9.278, 5.552], [5.466, 9.051, 11.258], [7.23, 5.613, 9.263], [1.285, 10.779, 5.561], [3.935, 7.489, 2.93], [2.241, 1.38, 0.239], [10.838, 10.747, 8.98], [4.598, 3.623, 2.875], [4.143, 8.863, 6.133], [4.231, 1.377, 5.696], [0.994, 4.761, 10.042], [6.952, 6.194, 4.046], [8.476, 10.375, 0.047], [7.514, 1.584, 3.333], [9.334, 7.357, 1.935]]}}, "run_times": ["melt and quench on the learned potential PET-MAD-S 1.6 (with VASP's single points, to correct its pressure), 6 runs (100 atoms): 5,795 to 10,186 s each on 4 vCPUs (AMD EPYC).", "r²SCAN+rVV10 relaxation in VASP, 6 runs (100 atoms): 400 to 1,085 s each on 16 vCPUs (AMD EPYC).", "r²SCAN response to a field in VASP, 4 runs (100 atoms): 1,410 to 2,270 s each on 16 vCPUs (AMD EPYC, Intel Xeon).", "r²SCAN+rVV10 force constants in VASP, 4 runs (100 atoms): 630 to 756 s each on 16 vCPUs (AMD EPYC, Intel Xeon).", "r²SCAN+rVV10 elastic constants in VASP, 6 runs (100 atoms): 788 to 1,723 s each on 16 vCPUs (AMD EPYC, Intel Xeon).", "HSE06 levels in VASP, 4 runs (100 atoms): 346 to 524 s each on 16 vCPUs (AMD EPYC).", "r²SCAN optical spectrum in VASP, 4 runs (100 atoms): 861 to 1,380 s each on 16 vCPUs (AMD EPYC, Intel Xeon)."]}